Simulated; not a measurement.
{"material": "amorphous SiO₂/largely crystalline HfO₂ with an oxide layer of 50% Po and 50% Th", "family": "dipole layers between amorphous silica and largely crystalline hafnia", "design": {"dopant": "Th", "codopant": "Po", "share": 50}, "added_cations_1e14_per_cm2": {"Po": 3.63, "Th": 3.63}, "method": "Learned potentials made this structure. NEP89 quenched the two films, and PET-MAD relaxed them, and then, with every mass set to 25 u, melted the middle of the stack at 5000 K, held it at 3200 K for 4.5 ps, cooled it to 1400 K in 9 ps and then to 100 K, and relaxed it. r²SCAN at 500 eV (PAW, Γ point, dipole correction) then relaxed it for up to 12 steps, towards 0.12 eV/Å. Atoms tagged 0 stayed where the potentials put them, and those tagged 2 moved as one body. The undoped stacks' and crystalline oxides' values were calculated beforehand in the DFT code, with the same PAW files. A threshold shift is the vacuum step of a blank, which is the same stack with a layer of HfO₂, less this stack's.", "check_against_measurements": "This method missed its check: for six elements, differences between mean shifts were 0.32 V off, where 0.25 was allowed and predicting no change gives 0.44. That supports a large change's direction, and not its size. The other quantities are unchecked. No measured shift was compared for Po. No measured shift was compared for Th.", "limits": "There is no silicon channel, gate metal or fixed charge, and the layer was put at the interface by hand. The potentials have no explicit long-range electrostatics. PET-MAD's energies favour large dipoles more than r²SCAN's do, so it probably exaggerates differences between layers. The slab's free faces can set its gap. The melt's height is fixed by an assumed volume for each oxide, which the added thickness mostly repeats.", "note": "This is one small glass. Its step scatters from glass to glass by 0.6 to 1.2 V, depending on the layer, so only the mean of many is a prediction. A state's shares are as the DFT code divides it among the atoms, and another division would give other shares.", "zero_of_the_shifts": "The blank only adds HfO₂ to HfO₂, which should shift nothing, yet its vacuum step lies 0.26 ± 0.05 V from that of the stack with no layer, for an unknown cause. So the zero of these shifts is unsure by about that much, and those from the blank were mostly more negative than the measured ones.", "threshold_shift_of_all_cells_V": {"mean": -0.834, "standard_error": 0.07, "cells": 127, "mean_from_the_stack_with_no_layer": -0.569}, "r2SCAN": {"vacuum_step_hafnia_less_silica_eV": -1.051, "slab_gap_eV": 2.257, "highest_filled_state_shares": {"O": 0.94, "Si": 0.0, "Hf": 0.05, "Po": 0.0, "Th": 0.0}, "lowest_empty_state_shares": {"O": 0.46, "Si": 0.0, "Hf": 0.06, "Po": 0.48, "Th": 0.0}, "threshold_shift_V": -0.469, "largest_force_left_eV_per_angstrom": 0.463, "dopants": {"Po": {"effective_coordination_number": 3.65, "oxygen_bond_angstrom": 2.095, "share_of_its_oxygens_on_Si": 0.23, "share_of_its_oxygens_on_Hf": 0.54}, "Th": {"effective_coordination_number": 5.08, "oxygen_bond_angstrom": 2.277, "share_of_its_oxygens_on_Si": 0.45, "share_of_its_oxygens_on_Hf": 0.55}}, "Si_O_Si_bridges": 42, "oxygens_on_one_Si": 12, "O_O_bonds": 0}, "structure_from_the_learned_potentials": {"cell_angstrom": [10.5, 10.5, 30.0], "elements": "O Si O Si O O O Si O O Si Si O O Si Si O Si O Si O O O O O O Si O O Si Si O Si O O O O O O O O O Si O Si Si Si Si O O O O O O O O Si Si O O O O Si Si O O Si O O O O Si O O Hf O Hf O O O O O O O Hf Hf O Hf O O O O O O O O O O O Hf O Hf O O O Hf Hf O Hf O Hf O O O O Hf O O O O O Hf Hf Hf O Hf O Hf O O O O O Hf Hf O Hf Hf Hf O Hf O Hf O Po O O Th Po Po O O O O O O Th Th Po O O O Th O O O O O", "tags": "100110101110011100010110001110011100100000011001011110001000101100111110121121111111111222122111222222212111222122212121222111112221211222211122111111111111111111111111", "positions_angstrom": [[7.636, 0.255, 10.205], [8.084, 5.656, 6.711], [2.458, 1.23, 7.908], [10.493, 0.195, 12.67], [4.089, 6.292, 10.106], [4.621, 7.228, 5.616], [2.447, 2.905, 9.997], [8.967, 0.831, 7.296], [3.873, 9.179, 14.826], [6.752, 8.559, 11.002], [2.948, 3.33, 11.474], [7.81, 8.662, 6.913], [7.625, 8.585, 8.546], [8.321, 6.542, 10.75], [3.023, 6.364, 11.356], [6.824, 9.448, 9.654], [8.011, 5.58, 8.34], [2.859, 3.557, 5.878], [8.404, 7.239, 6.384], [8.715, 7.983, 14.562], [5.014, 1.647, 7.354], [1.176, 9.927, 17.692], [8.94, 2.222, 11.188], [6.356, 9.006, 6.281], [0.539, 3.223, 8.076], [4.599, 8.04, 8.08], [5.995, 2.85, 11.203], [9.528, 4.431, 10.264], [3.596, 10.161, 19.485], [5.016, 5.669, 6.03], [3.93, 6.607, 8.506], [9.379, 8.875, 10.553], [1.22, 7.392, 9.305], [5.891, 2.317, 9.697], [9.648, 1.973, 6.347], [4.716, 5.544, 7.608], [2.531, 4.862, 11.77], [10.43, 6.488, 9.064], [6.643, 5.344, 5.946], [5.637, 10.237, 8.87], [2.336, 6.854, 8.264], [2.965, 3.714, 7.49], [6.07, 1.26, 8.501], [7.068, 4.048, 11.349], [4.439, 4.506, 15.441], [10.417, 3.417, 6.557], [4.815, 8.59, 6.55], [8.274, 8.004, 11.385], [9.85, 0.458, 8.59], [0.439, 0.316, 11.078], [0.06, 1.519, 13.616], [3.417, 7.156, 12.678], [1.694, 7.134, 10.826], [3.967, 4.629, 5.284], [7.546, 1.38, 7.854], [0.984, 8.976, 9.155], [7.998, 0.99, 11.581], [3.644, 0.997, 6.765], [3.87, 9.921, 6.335], [9.304, 4.615, 6.326], [4.552, 3.301, 11.67], [1.226, 3.705, 5.575], [9.07, 5.794, 9.545], [8.699, 3.794, 11.478], [8.76, 9.914, 6.508], [3.258, 1.998, 5.519], [10.374, 9.965, 9.805], [8.487, 7.913, 12.946], [6.615, 1.649, 12.196], [9.087, 4.152, 12.994], [5.992, 4.585, 14.976], [2.073, 2.758, 8.442], [3.04, 2.53, 18.874], [3.228, 9.143, 22.895], [3.098, 6.194, 17.261], [8.36, 7.75, 21.047], [1.475, 8.029, 23.18], [3.171, 5.067, 19.026], [4.93, 5.148, 20.844], [1.349, 5.225, 20.703], [8.866, 9.494, 15.099], [6.589, 4.788, 18.933], [10.289, 8.159, 19.412], [8.73, 4.963, 16.096], [3.049, 1.338, 20.527], [4.827, 3.827, 19.233], [4.834, 2.411, 20.896], [10.226, 0.116, 24.283], [8.474, 4.214, 24.709], [4.973, 4.213, 24.716], [4.797, 7.758, 20.915], [8.477, 1.408, 24.658], [1.478, 9.468, 24.707], [6.432, 9.761, 19.794], [7.28, 7.442, 15.188], [3.482, 5.804, 15.184], [10.225, 9.144, 22.894], [8.474, 9.466, 24.709], [4.975, 6.656, 24.659], [3.227, 5.363, 24.285], [10.222, 1.366, 22.698], [3.228, 0.113, 24.286], [1.472, 6.658, 24.652], [8.542, 5.24, 20.851], [1.471, 1.409, 24.656], [10.253, 1.478, 20.557], [8.349, 8.761, 19.155], [1.796, 1.294, 15.68], [6.726, 0.114, 24.285], [3.228, 3.894, 22.894], [8.474, 2.778, 23.183], [6.715, 7.423, 19.031], [6.722, 3.895, 22.896], [3.227, 1.367, 22.703], [4.976, 9.464, 24.712], [10.273, 6.137, 16.808], [6.72, 6.617, 22.703], [9.114, 2.262, 15.943], [6.723, 9.145, 22.893], [1.484, 2.628, 21.035], [10.225, 6.616, 22.699], [8.474, 8.029, 23.183], [6.724, 5.363, 24.287], [1.593, 9.076, 19.385], [3.712, 3.092, 15.12], [4.919, 8.612, 19.023], [10.27, 5.419, 18.752], [1.244, 3.97, 18.996], [1.478, 4.216, 24.709], [3.227, 6.617, 22.702], [4.979, 1.407, 24.661], [8.758, 0.027, 20.464], [8.477, 6.655, 24.653], [3.142, 6.341, 20.688], [6.825, 6.095, 20.65], [10.226, 3.892, 22.894], [4.975, 8.027, 23.184], [1.477, 2.778, 23.182], [10.226, 5.364, 24.282], [0.059, 2.338, 18.791], [10.136, 6.407, 20.593], [5.665, 2.219, 18.086], [4.974, 2.776, 23.186], [6.724, 1.369, 22.701], [4.259, 1.396, 16.884], [5.679, 1.15, 15.305], [1.301, 0.118, 20.618], [2.105, 7.909, 14.291], [5.817, 9.545, 15.249], [7.009, 1.183, 20.373], [0.797, 9.479, 13.373], [8.485, 10.257, 17.875], [8.787, 7.318, 17.527], [4.852, 7.33, 17.271], [2.99, 7.58, 18.941], [8.815, 0.069, 12.605], [10.07, 0.34, 16.516], [6.841, 6.104, 17.034], [1.538, 2.798, 14.439], [1.474, 4.732, 17.065], [4.604, 4.607, 17.085], [8.555, 2.526, 21.09], [7.929, 3.372, 14.712], [5.234, 9.913, 17.203], [10.066, 7.119, 14.897], [1.608, 7.763, 21.12], [2.362, 2.331, 12.596], [1.591, 7.294, 16.48]]}, "structure_after_r2SCAN": {"cell_angstrom": [10.5, 10.5, 30.0], "elements": "O Si O Si O O O Si O O Si Si O O Si Si O Si O Si O O O O O O Si O O Si Si O Si O O O O O O O O O Si O Si Si Si Si O O O O O O O O Si Si O O O O Si Si O O Si O O O O Si O O Hf O Hf O O O O O O O Hf Hf O Hf O O O O O O O O O O O Hf O Hf O O O Hf Hf O Hf O Hf O O O O Hf O O O O O Hf Hf Hf O Hf O Hf O O O O O Hf Hf O Hf Hf Hf O Hf O Hf O Po O O Th Po Po O O O O O O Th Th Po O O O Th O O O O O", "tags": "100110101110011100010110001110011100100000011001011110001000101100111110121121111111111222122111222222212111222122212121222111112221211222211122111111111111111111111111", "positions_angstrom": [[7.627, 0.257, 10.217], [8.084, 5.656, 6.711], [2.458, 1.23, 7.908], [10.459, 0.172, 12.637], [4.084, 6.277, 10.102], [4.621, 7.228, 5.616], [2.447, 2.889, 10.001], [8.967, 0.831, 7.296], [3.559, 9.202, 14.933], [6.743, 8.541, 10.987], [2.954, 3.326, 11.478], [7.81, 8.662, 6.913], [7.625, 8.585, 8.546], [8.33, 6.522, 10.75], [3.025, 6.353, 11.358], [6.826, 9.45, 9.655], [8.011, 5.58, 8.34], [2.859, 3.557, 5.878], [8.404, 7.239, 6.384], [8.677, 7.946, 14.549], [5.014, 1.647, 7.354], [1.092, 10.094, 17.789], [8.92, 2.216, 11.232], [6.356, 9.006, 6.281], [0.539, 3.223, 8.076], [4.599, 8.04, 8.08], [6.003, 2.853, 11.206], [9.516, 4.401, 10.229], [3.471, 10.244, 19.738], [5.016, 5.669, 6.03], [3.93, 6.607, 8.506], [9.368, 8.862, 10.543], [1.22, 7.392, 9.306], [5.91, 2.33, 9.694], [9.648, 1.973, 6.347], [4.716, 5.544, 7.608], [2.501, 4.851, 11.758], [10.43, 6.488, 9.064], [6.643, 5.344, 5.946], [5.637, 10.237, 8.87], [2.336, 6.854, 8.264], [2.965, 3.714, 7.49], [6.07, 1.26, 8.501], [7.085, 4.041, 11.405], [4.356, 4.59, 15.492], [10.417, 3.417, 6.557], [4.815, 8.59, 6.55], [8.26, 7.99, 11.374], [9.85, 0.458, 8.59], [0.417, 0.316, 11.057], [0.052, 1.522, 13.533], [3.395, 7.12, 12.697], [1.697, 7.127, 10.824], [3.967, 4.629, 5.284], [7.546, 1.38, 7.854], [0.984, 8.976, 9.155], [7.972, 0.983, 11.602], [3.644, 0.997, 6.765], [3.87, 9.921, 6.335], [9.304, 4.615, 6.326], [4.562, 3.338, 11.644], [1.226, 3.705, 5.575], [9.073, 5.786, 9.541], [8.724, 3.798, 11.483], [8.76, 9.914, 6.508], [3.258, 1.998, 5.519], [10.36, 9.953, 9.794], [8.483, 7.874, 12.93], [6.585, 1.642, 12.2], [9.169, 4.19, 12.978], [5.914, 4.633, 15.037], [2.073, 2.758, 8.442], [2.902, 2.655, 18.968], [3.084, 9.256, 22.964], [3.007, 6.321, 17.304], [8.222, 7.897, 21.102], [1.332, 8.142, 23.25], [3.075, 5.21, 19.074], [4.794, 5.248, 20.926], [1.247, 5.363, 20.791], [8.976, 9.437, 15.071], [6.455, 4.92, 19.012], [10.177, 8.294, 19.462], [8.631, 4.979, 16.179], [2.898, 1.459, 20.631], [4.705, 3.942, 19.297], [4.747, 2.485, 20.938], [10.082, 0.229, 24.353], [8.331, 4.327, 24.779], [4.83, 4.326, 24.786], [4.702, 7.858, 21.012], [8.334, 1.521, 24.728], [1.334, 9.581, 24.776], [6.313, 9.894, 19.916], [7.264, 7.426, 15.188], [3.379, 5.871, 15.217], [10.081, 9.256, 22.963], [8.331, 9.578, 24.779], [4.831, 6.769, 24.729], [3.083, 5.476, 24.355], [10.079, 1.479, 22.768], [3.084, 0.226, 24.355], [1.329, 6.77, 24.722], [8.416, 5.402, 20.882], [1.328, 1.522, 24.725], [10.108, 1.652, 20.619], [8.242, 8.902, 19.178], [1.721, 1.318, 15.642], [6.582, 0.227, 24.355], [3.084, 4.007, 22.964], [8.33, 2.891, 23.253], [6.59, 7.559, 19.045], [6.578, 4.008, 22.965], [3.084, 1.48, 22.773], [4.832, 9.577, 24.782], [10.203, 6.167, 16.852], [6.576, 6.73, 22.773], [9.187, 2.308, 15.772], [6.579, 9.258, 22.963], [1.344, 2.778, 21.113], [10.082, 6.729, 22.768], [8.33, 8.142, 23.252], [6.58, 5.476, 24.357], [1.491, 9.213, 19.465], [3.611, 3.18, 15.208], [4.808, 8.756, 19.141], [10.216, 5.556, 18.822], [1.151, 4.093, 19.095], [1.335, 4.328, 24.778], [3.083, 6.73, 22.771], [4.835, 1.52, 24.731], [8.665, 0.204, 20.361], [8.333, 6.768, 24.723], [3.025, 6.458, 20.76], [6.69, 6.253, 20.715], [10.083, 4.005, 22.964], [4.832, 8.14, 23.254], [1.334, 2.891, 23.251], [10.083, 5.476, 24.352], [-0.082, 2.529, 18.875], [10.02, 6.552, 20.652], [5.48, 2.337, 18.097], [4.831, 2.889, 23.255], [6.58, 1.482, 22.771], [4.059, 1.532, 16.895], [5.398, 1.004, 15.397], [1.131, 0.28, 20.644], [1.939, 7.824, 14.254], [5.411, 9.407, 15.576], [6.881, 1.322, 20.426], [0.749, 9.454, 13.327], [8.325, 10.251, 17.754], [8.713, 7.342, 17.565], [4.791, 7.521, 17.177], [2.92, 7.705, 18.979], [8.787, 0.039, 12.599], [10.005, 0.352, 16.465], [6.787, 6.187, 17.084], [1.441, 2.775, 14.382], [1.396, 4.821, 17.12], [4.505, 4.741, 17.135], [8.386, 2.658, 21.161], [7.899, 3.482, 14.681], [4.806, 10.056, 17.431], [10.013, 7.012, 14.862], [1.491, 7.898, 21.174], [2.413, 2.338, 12.635], [1.478, 7.37, 16.518]]}, "run_times": ["melt and quench of 2 cells with the learned potential PET-MAD, 64 runs (168 atoms): 4,283 to 6,099 s each on 4 vCPUs (AMD EPYC).", "r²SCAN relaxation, 128 runs (168 atoms): 510 to 3,477 s each on 16 vCPUs (AMD EPYC, Intel Xeon).", "HSE06 single point, 4 runs (168 atoms): 760 to 1,526 s each on 16 vCPUs (AMD EPYC, Intel Xeon)."]}